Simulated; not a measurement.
{"formula": "Bi12TiO20", "space_group": "I23", "property": "pair of antisites", "of": {"defect": "Bi and Ti on each other's sites", "charge": 0}, "method": {"name": "r²SCAN supercell, relaxed in a fixed cell", "program": "dft", "known_error": "It wasn't checked against measurement; in seven tests a larger cell changed it by up to 0.34 eV, and may change it by more where the two atoms aren't neighbours or leave their sites."}, "notes": ["Two nearby atoms of unlike elements, from among Bi and Ti, were exchanged in a supercell of 66 atoms that repeats every 10.2 Å, and all atoms were relaxed in the fixed cell.", "Only the neutral defect was calculated, though in a crystal with a gap a charged one may cost less.", "The values leave out spin–orbit coupling.", "The remaining notes are on the crystal's structure and ground state.", "With spin–orbit coupling a gap in r²SCAN is usually too narrow, so it needn't be nearer the real one than the gap without."], "caution": "The crystal's structure or ground state is in some doubt; see the notes after the results.", "values": {"energy_to_exchange_two_nearby_atoms_eV": 1.49}, "structure": {"cell": {"a": 10.216}, "sites": [["Bi", "24f", 0.0159, 0.1769, 0.3189], ["Ti", "2a", 0, 0, 0], ["O", "8c", 0.1932, 0.1932, 0.1932], ["O", "8c", 0.3967, 0.3967, 0.3967], ["O", "24f", 0.0125, 0.3667, 0.7479]], "relaxed_in": "r²SCAN", "starting_structure": "a calculated one from the Materials Project"}, "ground_state": {"method": "r²SCAN", "program": "dft", "energy_above_hull_meV_per_atom": 0, "magnetic_order": "none"}, "notes_on_the_results": {"notes": ["The pair is Bi–Ti (3.73 Å), whose exchange takes 1.49 eV.", "The mean distance to the atoms that were nearest to each site goes from 2.17 to 1.93 Å with Ti on Bi's site (3 O, which end at 1.82 to 2.03 Å) and from 1.83 to 2.24 Å with Bi on Ti's site (4 O, which end at 2.09 to 2.64 Å). The distances that shorten by 0.4 Å or more, to under 3.6 Å, are 1 O–Ti from 2.63 to 1.74 Å, 1 Bi–O from 3.72 to 2.55 Å, 2 O–O from 3.26 to 2.80 Å, 1 O–O from 4.45 to 2.89 Å, 1 O–O from 4.84 to 3.35 Å and 1 O–O from 4.67 to 3.39 Å. One O atom moves by 1.8 Å.", "The crystal's gap in r²SCAN is 2.86 eV, and the swap leaves no level deep in it, and no free electrons or holes.", "A learned potential (PET-OMat) gave DFT its first guess, and found no other low minimum by pushing the atoms around this pair, leaving aside any in which it goes back.", "The remaining notes are on the crystal's structure and ground state.", "The ground state's band edges weren't searched for again with spin–orbit coupling, so its gap with that may be too wide.", "Without spin–orbit coupling, a wide gap in r²SCAN of an oxide of Bi is typically within about 10% of the measured edge of absorption."]}, "run_times": {"this_property": ["The learned potential PET-OMat, relaxations of a supercell with an antisite pair (66 atoms, 1 defect position): 48 s on 16 vCPUs (AMD EPYC).", "r²SCAN relaxation in a fixed cell, 2 runs (66 atoms, 2×2×2 k-mesh): 35 s (6 steps) and 43 s (8 steps) on 16 vCPUs (AMD EPYC).", "r²SCAN single point, 3 runs (66 atoms): from 49 s (2×2×2 k-mesh, spin-polarised) to 80 s (3×3×3 k-mesh) on 16 vCPUs (AMD EPYC), summing to 3.1 min.", "r²SCAN single point, 2 runs (33 atoms): 16 s (16 k-points) and 26 s (54 k-points) on 4 vCPUs (AMD EPYC).", "Together these used 86 vCPU-minutes.", "Its runs, timed or not, include those on the perfect crystal."]}}